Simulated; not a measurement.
{"formula": "HfCuZnSn", "space_group": "Pmmm", "property": "Bader charges", "method": {"name": "r²SCAN, with Bader's analysis of the density", "program": "our DFT code", "known_error": "In our tests on over 100 crystals, our DFT code's and VASP's mean charges of an element differed by 0.01 e in the median, and by about 0.3 e at most, in perchlorates, where our DFT code's match a calculation with all the electrons."}, "notes": ["A Bader charge is not an oxidation state: in a salt it's usually smaller, and in an alloy it also counts how the atoms share the space.", "Our own script averages the atoms' charges, and gives any maximum of the density on a bond between two like atoms of a non-metal or metalloid to those atoms.", "Electrons between the atoms, as in an electride, count as an atom's unless the density has a maximum there.", "The values leave out spin–orbit coupling.", "The remaining notes are on the crystal's structure and ground state.", "r²SCAN puts grey tin, the reference for Sn, about 0.1 eV per atom too far below white tin, the metal (against the real difference in Mehl et al., arXiv:2010.07168). So a metal's formation energy can be about 0.1 eV too high for each Sn atom, as our fit to measured intermetallics also finds, with a wide scatter. That changes its energy above the hull only where elemental Sn is a competing phase."], "structure": {"cell": {"a": 4.081, "b": 4.079, "c": 4.128}, "sites": [["Hf", "1a", 0, 0, 0], ["Cu", "1g", 0, 0.5, 0.5], ["Zn", "1f", 0.5, 0.5, 0], ["Sn", "1d", 0.5, 0, 0.5]], "relaxed_in": "r²SCAN", "starting_structure": "a calculated one from the Alexandria database"}, "values": {"mean_charges_e": {"Hf": 1.36, "Cu": -0.5, "Zn": -0.31, "Sn": -0.54}, "mean_basin_volumes_Å3": {"Hf": 15.0, "Cu": 15.8, "Zn": 15.9, "Sn": 22.1}}, "ground_state": {"method": "r²SCAN", "program": "our DFT code", "energy_above_hull_meV_per_atom": 54, "magnetic_order": "none"}, "run_times": {"this_property": ["Our DFT code, r²SCAN single point with Bader charges (4 atoms, 3,168 k-points): 46 s on 4 vCPUs (AMD EPYC)."]}}